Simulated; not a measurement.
{"property": "capture of carriers at a defect's level", "host": "monoclinic HfO₂", "formula": "HfO2", "space_group": "P2_1/c", "defect": "an interstitial Ti", "symbol": "Ti_i", "level": "(-1/-2)", "series": ["Capture at the levels of Ti_i in monoclinic HfO₂", "Capture at the (-1/-2) level of Ti_i in monoclinic HfO₂, alone and with a neighbouring defect", "Capture at the (-1/-2) level of interstitials in monoclinic HfO₂", "Capture at the (-1/-2) level of interstitial Ti, in several hosts"], "method": "Every value is calculated by DFT, and not measured, in our plane-wave PAW DFT code. Each is under its method's name: the screened hybrid HSE06; DD-r²SCAN, which is r²SCAN with a share of 1/ε∞ = 0.22 of unscreened exact exchange; the middle-range hybrid HISS; or plain r²SCAN, whose gap is too narrow. The cell has 144 sites, on r²SCAN's lattice, with one mean-value k-point and smooth cutoffs centred on 510 eV (HSE06 and HISS) and 540 eV (DD-r²SCAN and r²SCAN). Each charge's start came from a search of many sites, shapes and spins in r²SCAN and HSE06. HSE06 relaxed those starts. To find two states that a downhill path joins, one charge's structure is then given the other charge and relaxed. Each method relaxed both states at those spins, and followed each along the line through the minima, with closed shells kept unpolarised. Lower electronic states were searched for at both minima's structures, and not at the other points. The points take a looser SCF tolerance than the default, which moved a test's energy by under 0.2 meV. Where the carrier leaves its orbital on the defect, the difference of the two curves is extended as a straight line. Levels have Kumagai and Oba's correction (Phys. Rev. B 89, 195205), and count from that method's own band edges. The ions beyond the cell are added, as a second vibration that a point charge displaces, to the relaxation energies, Huang–Rhys factors, light, barriers and cross-sections. Cross-sections follow Alkauskas, Yan and Van de Walle (Phys. Rev. B 90, 075202), on each method's anharmonic curves. All take HSE06's electron–phonon coupling with the bands within 26 meV of the edge, uncorrected for the cell's charge, and a point charge's Sommerfeld factor at HSE06's harmonic mean mass. That analysis is by our own code. There is no spin–orbit coupling, dispersion term, vibrational entropy or narrowing of the gap by vibrations.", "lab_check": {"result": "This kind missed most of the marks that were set before it was compared with measurements. Only its levels passed. The figures are HSE06's, mostly for Si, Ge and GaN, and no gate oxide or silicon nitride was checked.", "levels": "Passed in HSE06 and DD-r²SCAN, and missed in the other two. 55 of 57 were found, and missed by 0.13 eV on average (10% of the gap), and by up to 0.67. DD-r²SCAN's missed by 0.13, HISS's by 0.18 and r²SCAN's by 0.28. Differences within a host missed by 0.14 eV, which is 90% of their mean size, though those over 0.2 eV had the right sign in 93% of pairs. The only three in oxides (Ga₂O₃ and ZnO) were all about 0.4 eV too shallow (34 to 71% of their depth). HSE06's gaps of GaN and AlN are 8% too narrow, and the other hybrids' 5 to 16% too wide. Oxides' gaps may be further off.", "relaxation_energies": "Missed. 20 were too large by 0.17 eV on average (53% of the measured mean), as an offset and not a factor, and the other hybrids' were larger still. In GaN about 0.07 eV of that comes from how the measured ones are defined. Changes within a host were good to 28%, and those over 0.1 eV had the right sign in 96% of pairs. Ten phonon energies were 37% too low, largely as they leave out the ions beyond the cell.", "light": "Missed. All 16 energies were too low, by 0.45 eV on average (17%; DD-r²SCAN's missed by 12% and HISS's by 11%) and by up to 1.3 in ZnO, though changes over 0.2 eV within a host all had the right sign. Ten widths in GaN were within 11% on average, but their order was unreliable.", "cross_sections": "Missed badly. 30 of 44 got a value. The 16 that release under three times their relaxation energy were off by a median factor of 10, and by up to 10⁵. The other 14 were off by a median factor of about 6,000, and by up to 10¹⁰ or more, nearly all too low, as were all 7 at attractive centres.", "barriers": "Missed. The cross-sections' own had a value for only 11, which missed by 0.02 eV on average, or as much as their size. Of the 16 classical barriers on the curves, 8 were under 0.1 eV, and the rest were 0.12 to 2.3 eV. So a high barrier or a small cross-section here doesn't show that the real capture is slow."}, "known_error": "A random sample, of 69 levels of 25 defects, was repeated in HSE06 in a cell about twice as large, at one k-point. In gaps over 2 eV the levels moved by 0.3% of the gap on average, the relaxation energies by 1.5% of their mean and the barriers by 5% of theirs. In narrower gaps those were 1.3%, 7% and 27%, the last mostly in a few cases. Cross-sections typically moved under twofold, but at worst by over 10⁵ (in Ge). By the later, fuller set of those repeats, about one in nine distances between the minima, and one in seven Huang–Rhys factors, moved by 10% or more. Searching 26 crossings in all coordinates changed their barriers by about 20% of their mean, and lowered 5 by over 0.1 eV. In a small cell, VASP's HSE06 repeated 172 sums of the two relaxation energies to 0.3% of their mean in the wider gaps, and to 0.5% in the narrower. In one more it ended in another electronic state, and was 55% higher. A barrier that rests on an extended curve is rough. Searching 47 defects again, with three times the random moves, found a state that was over 0.1 eV lower at 5 of their 154 stable charges (3%), all in oxides.", "definitions": "Q is the mass-weighted distance along the straight line from the higher charge's minimum (x = 0) to the lower's (x = 1). A charge's relaxation energy is its energy at the other's structure above its own minimum. Its phonon energy is from the cell's curvature along Q about that minimum, and its Huang–Rhys factor counts the phonons in its relaxation. A barrier on the curves is the least classical energy at which the two states meet, with the carrier at its band's edge. Tunnelling or a crossing off the line can make a real activation energy far lower, and a repulsive centre's field adds to it. Marcus's is (released − λ)²/4λ, for the mean relaxation energy λ, where the two are within twofold. A capture is inverted if it releases more than the final charge's relaxation energy. Light's energies are vertical ones, between the level and that band's edge. They're given where they lie in the gap and both charges keep the carrier on the defect, and don't show that it glows. A width is at half height, for a Gaussian. It takes one vibration along the line for all those in the cell, and so is narrower than they would give wherever soft and stiff ones both take part. A cross-section is for direct capture by many phonons alone, into one final structure, and is the coefficient over √(3kT/m), with the density-of-states mass. It leaves out capture through excited or hydrogen-like states, other vibrations, Auger capture and light, so a real one can be far larger. The carrier is taken to be in its band, though many oxides trap holes by themselves. A host's atom between the sites, with an empty site beside it, has sometimes just swung aside by about 1 Å, with its bonds whole. A small v is a vacancy.", "notes_with_values_in_HSE06_unless_they_name_another_method": ["In this host HSE06 traps a hole with no defect, about 0.11 eV from its band's edge. So a defect binds one only by as much as its level is deeper than that.", "Some of these results are doubtful; see the notes after them."], "band_gap_eV": {"HSE06": 5.72, "DD-r²SCAN": 6.58, "HISS": 6.58, "r²SCAN": 4.59}, "level_above_valence_band_eV": {"HSE06": 5.5, "DD-r²SCAN": 6.11, "HISS": 6.35, "r²SCAN": 4.64}, "distance_between_the_minima_u½Å": {"HSE06": 2.71, "DD-r²SCAN": 2.81, "HISS": 3.02, "r²SCAN": 2.27}, "longest_move_of_an_atom_Å": {"HSE06": 0.15, "DD-r²SCAN": 0.16, "HISS": 0.17, "r²SCAN": 0.13}, "part_of_each_relaxation_energy_from_ions_beyond_the_cell_eV": 0.28, "states": [{"charge": -1, "net_spin_μB": 1, "structure_in_HSE06": "One Ti lies between the sites, with 6 O at 2.05 to 2.63 Å and 3 Hf at 2.52 to 2.79 Å.", "relaxation_energy_eV": {"HSE06": 0.69, "DD-r²SCAN": 0.74, "HISS": 0.77, "r²SCAN": 0.59}, "phonon_energy_meV": {"HSE06": 23, "DD-r²SCAN": 24, "HISS": 24, "r²SCAN": 24}, "Huang_Rhys_factor": {"HSE06": 21.0, "DD-r²SCAN": 22.0, "HISS": 24.0, "r²SCAN": 17.0}}, {"charge": -2, "net_spin_μB": 0, "structure_in_HSE06": "One Ti lies between the sites, with 5 O at 2.07 to 2.18 Å and 3 Hf at 2.50 to 2.82 Å.", "relaxation_energy_eV": {"HSE06": 0.66, "DD-r²SCAN": 0.69, "HISS": 0.73, "r²SCAN": 0.55}, "phonon_energy_meV": {"HSE06": 23, "DD-r²SCAN": 23, "HISS": 23, "r²SCAN": 22}, "Huang_Rhys_factor": {"HSE06": 20.0, "DD-r²SCAN": 21.0, "HISS": 23.0, "r²SCAN": 15.0}}], "electron_capture": {"reaction": "Ti_i(-1) + e⁻ → Ti_i(-2)", "centre": "repulsive", "energy_released_eV": {"HSE06": 0.22, "DD-r²SCAN": 0.47, "HISS": 0.23, "r²SCAN": -0.06}, "barrier_on_the_curves_eV": {"HSE06": 0.08, "DD-r²SCAN": 0.02}, "Marcus's_barrier_eV": {"HSE06": 0.08, "DD-r²SCAN": 0.02, "HISS": 0.09, "r²SCAN": 0.17}, "absorbed_light_that_frees_the_carrier_eV": {"HSE06": 0.9, "DD-r²SCAN": 1.21, "HISS": 1.0, "r²SCAN": 0.54}, "direct_multiphonon_cross_section_at_300_K_cm²": {"HSE06": 7.8e-18, "DD-r²SCAN": 1e-16, "HISS": 4.6e-18, "r²SCAN": 7.8e-20}, "its_range_among_the_hybrids_in_decades": 1.3, "in_HSE06": {"coupling_eV_per_u½Å": 0.03, "coupling_taken_at": "Ti_i(-2)", "Sommerfeld_factor_at_300_K": 0.009, "coefficient_at_300_K_cm³_per_s": 7.3e-11, "cross_section_cm²": {"150 K": 7.6e-19, "450 K": 2.4e-17}, "its_activation_energy_near_300_K_eV": 0.08}}, "hole_capture": {"reaction": "Ti_i(-2) + h⁺ → Ti_i(-1)", "centre": "attractive", "energy_released_eV": {"HSE06": 5.5, "DD-r²SCAN": 6.11, "HISS": 6.35, "r²SCAN": 4.64}, "barrier_rests_on_an_extended_curve_in": "HSE06, DD-r²SCAN, HISS and r²SCAN", "barrier_on_the_curves_eV": {"HSE06": "over 2.5", "DD-r²SCAN": "over 2.5", "HISS": "over 2.5", "r²SCAN": "over 2.5"}, "Marcus's_barrier_eV": {"HSE06": "over 2.5", "DD-r²SCAN": "over 2.5", "HISS": "over 2.5", "r²SCAN": "over 2.5"}, "emitted_light_eV": {"HSE06": 4.82, "DD-r²SCAN": 5.37, "HISS": 5.58, "r²SCAN": 4.05}, "its_width_at_0_K_eV": {"HSE06": 0.41, "DD-r²SCAN": 0.42, "HISS": 0.41, "r²SCAN": 0.41}, "doubts_on_the_cross_section": "In HSE06 the capture releases over three times its relaxation energy, where one vibration gives far too little, and other routes usually take over. The coupling along the line is very weak, as it is where symmetry forbids it, so other vibrations, or a band just past the edge, may carry the capture. An attractive centre often captures much faster through its hydrogen-like states.", "direct_multiphonon_cross_section_at_300_K_cm²": {"HSE06": "under 1e-24", "DD-r²SCAN": "under 1e-24", "HISS": "under 1e-24", "r²SCAN": "under 1e-24"}, "in_HSE06": {"coupling_eV_per_u½Å": 0.0003, "coupling_taken_at": "Ti_i(-1)", "Sommerfeld_factor_at_300_K": 30.0}}, "agreement_between_methods": {"the_level_lies": {"in the gap's upper half": "HSE06, DD-r²SCAN and HISS", "outside the gap": "r²SCAN"}, "the_lower_barrier_on_the_curves_is": {"the electron's": "HSE06, DD-r²SCAN, HISS and r²SCAN"}, "the_electron's_capture_is": {"not inverted": "HSE06, DD-r²SCAN, HISS and r²SCAN"}, "the_hole's_capture_is": {"inverted": "HSE06, DD-r²SCAN, HISS and r²SCAN"}, "range_of_λ_among_the_hybrids_as_percent_of_its_mean": 11}, "atoms_in_HSE06": {"orbital_that_takes_the_carrier": "By Löwdin's projections at x = 0.5 and one k-point, which can make like atoms differ, it has 26% on Ti1 (mostly d), 22% on Hf2 (mostly d), 10% on Hf5 (mostly d) and 9% on Hf1 (mostly d), and 3% on the half of the atoms that is furthest from the defect.", "bonds_and_near_distances_that_change_most_Å_from_-1_to_-2": ["O6–Ti1 2.632 → 2.740", "O10–Hf5 2.136 → 2.238", "O8–Hf6 2.192 → 2.099", "Hf1–O5 2.149 → 2.094", "Hf2–O7 2.131 → 2.178", "O9–Hf5 2.223 → 2.270"], "columns": "atom | place at x = 0, in Å from the defect's middle | move to x = 1, in Å | moments at x = 0 and 1, in μB | Bader charges likewise", "nearest_atoms": ["Ti1 | 0.00 0.00 0.00 | -0.03 -0.03 -0.09 | 0.44 0.00 | 1.07 1.01", "O1 | -0.55 1.24 1.54 | 0.00 -0.05 -0.05 | 0.01 0.00 | -1.39 -1.40", "O2 | -1.06 -1.69 0.59 | 0.00 -0.02 0.05 | 0.01 0.00 | -1.40 -1.41", "O3 | 0.03 1.83 -1.11 | 0.01 0.02 -0.05 | 0.02 0.00 | -1.39 -1.40", "O4 | 1.79 -1.07 -0.52 | 0.00 0.00 0.01 | 0.01 0.00 | -1.44 -1.44", "O5 | -0.42 -0.63 -2.07 | 0.11 -0.04 -0.08 | 0.02 0.00 | -1.40 -1.40", "Hf1 | 1.41 0.48 -2.03 | 0.02 0.00 -0.03 | 0.08 0.00 | 2.45 2.39", "Hf2 | -2.25 0.03 1.25 | -0.02 -0.01 -0.07 | 0.26 0.00 | 2.41 2.28", "O6 | 1.28 -1.05 2.04 | 0.03 -0.02 0.02 | 0.00 0.00 | -1.43 -1.43", "Hf3 | 0.89 2.55 0.69 | -0.01 -0.02 -0.03 | 0.01 0.00 | 2.44 2.41", "Hf4 | 2.88 0.10 1.09 | 0.00 -0.01 0.00 | -0.01 0.00 | 2.55 2.56", "Hf5 | -1.70 -2.15 -1.41 | 0.00 0.10 0.06 | 0.03 0.00 | 2.73 2.54", "O7 | -1.42 -0.60 3.11 | -0.01 0.00 -0.01 | 0.00 0.00 | -1.36 -1.36", "O8 | -3.32 -1.05 -0.46 | -0.14 -0.04 0.05 | 0.02 0.00 | -1.42 -1.44", "O9 | -2.77 -3.72 -0.26 | -0.01 0.00 0.01 | 0.00 0.00 | -1.41 -1.41", "Hf6 | -4.34 -2.58 0.73 | -0.01 -0.01 0.02 | 0.01 0.00 | 2.76 2.75", "O10 | -2.33 -3.60 -2.85 | -0.01 0.02 0.00 | 0.00 0.00 | -1.41 -1.41"]}, "curves_in_HSE06": {"columns": "x | Q in u½Å | the cell's energy in eV above its own minimum, of Ti_i(-1) | of Ti_i(-2). Brackets mark a point that the curve leaves out, as one charge's electrons are changing their state there or before it, and a dash one that wasn't obtained.", "points": ["-2.09 | -5.65 | 2.612 | –", "-1.57 | -4.26 | 1.415 | (2.342)", "-1.07 | -2.90 | 0.623 | (1.505)", "-0.56 | -1.53 | 0.161 | 0.868", "0.00 | 0.00 | 0.000 | 0.378", "0.25 | 0.68 | 0.028 | 0.222", "0.50 | 1.35 | 0.108 | 0.103", "0.75 | 2.03 | 0.235 | 0.027", "1.00 | 2.71 | 0.401 | 0.000", "1.58 | 4.27 | 0.904 | 0.165", "2.08 | 5.64 | (1.577) | 0.624", "2.59 | 7.01 | – | 1.415", "3.11 | 8.41 | – | 2.611"]}, "host_crystal": {"primitive_cell_Å": ["5.1136 0.0000 -0.0068", "0.0000 5.1816 0.0000", "-0.8647 0.0000 5.2237"], "supercell_matrix": [[-1, 2, -1], [1, 2, 1], [2, -1, -1]], "nearest_image_Å": 12.4, "means_over_directions_in_r²SCAN": {"optical_permittivity": 4.55, "static_permittivity": 17.6, "mean_longitudinal_optical_phonon_meV": 83}, "masses_of_one_band_and_valley_in_HSE06": {"electron": {"density_of_states": 1.6, "harmonic_mean": 1.3}, "hole": {"density_of_states": 3.1, "harmonic_mean": 2.7}}}, "notes_on_the_results": {"notes_with_values_in_HSE06_unless_they_name_another_method": ["In r²SCAN the level lies outside the gap, so one of the two charges would give up its carrier to a band."]}, "run_times": ["HSE06 relaxation and search for lower electronic states in our DFT code, 3 runs (145 atoms): 44 to 52 s each on one H100.", "HSE06 in our DFT code: both charges' relaxations, the points of both curves, and the searches for lower electronic states (145 atoms): 304 s on one H100.", "HSE06 relaxation of the perfect supercell, and band edges in the primitive cell, in our DFT code (144 atoms): 19 s on one H200.", "HSE06 electron–phonon couplings with the band edges in our DFT code (145 atoms): 179 s on one H100.", "DD-r²SCAN in our DFT code: both charges' relaxations, the points of both curves, and the searches for lower electronic states (145 atoms): 441 s on one H100.", "DD-r²SCAN relaxation of the perfect supercell, and band edges in the primitive cell, in our DFT code (144 atoms): 17 s on one H200.", "HISS in our DFT code: both charges' relaxations, the points of both curves, and the searches for lower electronic states (145 atoms): 394 s on one H100.", "HISS relaxation of the perfect supercell, and band edges in the primitive cell, in our DFT code (144 atoms): 49 s on one H200.", "r²SCAN in our DFT code: both charges' relaxations, the points of both curves, and the searches for lower electronic states (145 atoms): 1,456 s on 32 vCPUs (Intel Xeon).", "r²SCAN relaxation of the perfect supercell, and band edges in the primitive cell, in our DFT code (144 atoms): 20 s on 32 vCPUs (AMD EPYC)."]}